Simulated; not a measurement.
{"formula": "Pd7AuGa2", "space_group": "I4/mmm", "property": "orbital make-up of the electronic states", "method": {"name": "r²SCAN, with Löwdin's projections of the states", "program": "our DFT code", "known_error": "In our tests on 61 crystals, our DFT code and VASP agreed within 0.05 eV on a centre and 1 point on a share nine times in ten, but another choice of orbitals often changes a share by 10 to 60% of itself, and typically moves a centre by 0.1 eV, or by 0.3 for an early metal's d and 0.7 for a metal's p."}, "notes": ["Our DFT code projects the states on free atoms' orbitals, made orthogonal by Löwdin's method, and our own script averages over energy, so counts and shares are approximate.", "A shell's centre is the mean energy of the middle 80% of its filled states, over all its element's atoms, and its marks are the means around their 10% and 90% points. Its count includes its share of the bonds, so a formally empty shell has one too.", "Energies are from the Fermi level, and states are counted down to −12 eV, or −17 for Ga 4s and Ga 4p. A shell may have gaps between its marks, so its centre is a mean and needn't be a level. Weight in a distant band can pull a mark far out, and the centre too.", "Densities of states are of both spins, and are converged to about 5%, except beside narrow peaks and in dips. Those at the Fermi level are averaged over about 0.1 eV, so beside a steep edge they take in its tail.", "The rest of the states lies in shells that aren't named, such as most elements' outer s, or in no orbital, as between the atoms. Most metals' empty p shells aren't projected on, so their neighbours' counts and shares take in part of that weight.", "These states are calculated without spin–orbit coupling, which would split Au 5d."], "values": {"filled_shells": {"Pd 4d": {"electrons_per_atom": 9.4, "centre_eV": -2.47, "lower_mark_eV": -4.5, "upper_mark_eV": -0.8}, "Au 5d": {"electrons_per_atom": 9.7, "centre_eV": -3.99, "lower_mark_eV": -5.1, "upper_mark_eV": -1.2}, "Ga 4s": {"electrons_per_atom": 1.2, "centre_eV": -6.92, "lower_mark_eV": -8.2, "upper_mark_eV": -1.6}, "Ga 4p": {"electrons_per_atom": 1.9, "centre_eV": -3.51, "lower_mark_eV": -5.2, "upper_mark_eV": -1.0}}, "states_at_the_fermi_level_per_eV_per_atom": 0.36, "mean_states_per_eV_per_atom_in_ranges_from_the_fermi_level": {"−1.5 to 0 eV": 1.32, "−0.3 to 0 eV": 0.61, "0 to 0.3 eV": 0.31, "0 to 1.5 eV": 0.27}, "shares_at_the_fermi_level_percent": {"Pd 4d": 61, "Ga 4p": 14, "Au 5d": 5, "Ga 4s": 4, "the rest": 15}, "states_at_the_fermi_level_per_eV_per_atom_of_its_element": {"Pd 4d": 0.32, "Au 5d": 0.19, "Ga 4s": 0.078, "Ga 4p": 0.25}}, "structure": {"cell": {"a": 4.048, "c": 19.54}, "sites": [["Pd", "2a", 0, 0, 0], ["Pd", "4d", 0, 0.5, 0.25], ["Pd", "8g", 0, 0.5, 0.1005], ["Au", "2b", 0, 0, 0.5], ["Ga", "4e", 0, 0, 0.1741]], "relaxed_in": "r²SCAN", "starting_structure": "a calculated one from the Alexandria database"}, "ground_state": {"method": "r²SCAN", "program": "our DFT code", "energy_above_hull_meV_per_atom": 70, "magnetic_order": "none"}, "notes_on_the_results": {"notes": ["Within 1.5 eV of the Fermi level the density of states, per eV and atom and averaged over about 0.1 eV, is highest (1.84) at −1.45 eV. Within 1.5 eV of the Fermi level it is lowest (0.21) at +1.20 eV."]}, "run_times": {"this_property": ["Our DFT code, r²SCAN single point with density of states (10 atoms, 9×9×9 k-mesh, 17×17×17 k-mesh for the density of states): 20 s on 16 vCPUs (AMD EPYC)."]}}